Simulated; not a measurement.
{"formula": "K2BaCeO4", "space_group": "P2/m", "property": "effective masses", "method": {"name": "r²SCAN without spin–orbit coupling or phonons, as the bare bands' conductivity masses, averaged over each edge's carriers at 300 K", "program": "The DFT code and BoltzTraP2 26.3.1"}, "notes": ["A carrier's mass is the harmonic mean over directions.", "The distance to the next band is the least at one k-point, among the states within 0.1 eV of the edge.", "A density-of-states mass gives the effective density of states at 300 K, and can lie under the conductivity mass where a band isn't parabolic.", "Values are capped at 50 mₑ. A heavier mass is only rough, and the interpolation's noise can make it far too light.", "Coordinates of k are in the reciprocal axes of the conventional cell.", "The remaining notes are on the crystal's structure and ground state.", "The gap in r²SCAN is typically 20 to 30% too narrow, by our tests."], "caution": "Some of these results are doubtful; see the notes after them.", "structure": {"cell": {"a": 6.608, "b": 3.698, "c": 6.586, "beta": 110.6}, "sites": [["K", "1a", 0, 0, 0], ["K", "1e", 0.5, 0.5, 0], ["Ba", "1f", 0, 0.5, 0.5], ["Ce", "1g", 0.5, 0, 0.5], ["O", "2m", 0.2892, 0, 0.6902], ["O", "2n", 0.2924, 0.5, 0.3033]], "relaxed_in": "r²SCAN", "starting_structure": "a calculated one from the Alexandria database"}, "values": {"electron_mass_mₑ": 35, "electron_masses_by_direction_mₑ": {"along b": 14, "along a": "over 50", "normal to the ab plane": "over 50"}, "electron_density_of_states_mass_mₑ": 21, "effective_density_of_conduction_states_at_300_K_per_cm3": 2.3e+21, "conduction_bottom_at": "zone-boundary point k = (0.5, 0, −0.5)", "distance_to_the_next_conduction_band_eV": 0.01, "hole_mass_mₑ": 3.4, "hole_masses_by_direction_mₑ": {"at 13° from a": 1.3, "at 13° from the normal to the ab plane": 13, "along b": 22}, "hole_density_of_states_mass_mₑ": 6.2, "effective_density_of_valence_states_at_300_K_per_cm3": 3.8e+20, "valence_top_at": "Γ", "distance_to_the_next_valence_band_eV": 0.13}, "ground_state": {"method": "r²SCAN", "program": "dft", "energy_above_hull_meV_per_atom": 28, "magnetic_order": "none"}, "notes_on_the_results": {"notes": ["Electrons, whose edge lies at the zone-boundary point k = (0.5, 0, −0.5): 13.9 mₑ along b, 81 along a and 440 normal to the ab plane, with a harmonic mean of 34.6. Their density-of-states mass, with all bands and valleys, is 20.5 mₑ. At the edge's own wavevector, the next band lies 0.17 eV higher. Among the states within 0.1 eV of the edge, that vertical distance falls to about 0.01 eV.", "HSE06 puts the conduction bottom at zone-boundary point k = (0, 0.5, 0.5), so the electrons' masses may differ from these.", "The conduction band may be cerium's 4f, which r²SCAN misplaces."], "on_the_method": {"known_error": "We have no test on bands as narrow as its electrons' and holes', whose masses depend strongly on the functional, and whose real carriers often hop as small polarons."}}, "run_times": {"this_property": ["r²SCAN single point with band energies, 2 runs (8 atoms, 54 k-points): 10 s (bands at 104 k-points) and 10 s (bands at 1 k-point) on 4 vCPUs.", "r²SCAN single point with band energies, 4 runs (8 atoms, 54 k-points): from 7 s (bands at 320 k-points) to 17 s (bands at 297 k-points) on 16 vCPUs (Intel Xeon), summing to 44 s.", "BoltzTraP2, band interpolation and Boltzmann transport (8 atoms, 8 bands, 631 irreducible k-points): 14 s on 4 vCPUs (AMD EPYC).", "Together these used 14 vCPU-minutes."]}}